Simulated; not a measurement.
{"title": "Mg in place of Ga, by its depth in GaN(10-10)", "sort": "surface segregation", "process": "epitaxy on GaN from the vapour, or its doping, pretreatment or contamination", "equation": "Mg (deep) + Ga (shallow) → Mg (shallow) + Ga (deep)", "surface": "GaN(10-10): the unreconstructed m-plane. It is clean.", "series": [{"series": "surface segregation, as the face changes (dopant: Mg; its sublattice: cation sites; crystal: GaN; cover: none)", "what_changes": "the face", "here": "(10-10)"}, {"series": "surface segregation, as the dopant changes (its sublattice: cation sites; crystal: GaN; face: (10-10); cover: none)", "what_changes": "the dopant", "here": "Mg"}, {"series": "surface segregation, as the crystal changes (dopant: Mg; its sublattice: cation sites; face: (10-10); cover: none)", "what_changes": "the crystal", "here": "GaN"}, {"series": "surface segregation, as the strain changes (dopant: Mg; its sublattice: cation sites; crystal: GaN; face: (10-10); cover: none)", "what_changes": "the strain", "here": "none"}], "method": {"slab": "The slab has 10 atomic layers, and was built at the bulk's r²SCAN+rVV10 lattice constants. Its lowest two layers are held, as is the underside's ending of H. The top's reconstruction and cover were chosen, and weren't tested against others. The dopant was relaxed from the lattice's sites. No other form, such as an interstitial, was searched for. For this record DFT relaxed all but the 48 held atoms of the slab's 176 (Ga₇₉MgN₈₀H₁₆), in a periodic cell of 12.71 by 10.35 Å at 90° (1.32 nm²) that is 25 Å high.", "dft": "Plane-wave PAW DFT in our DFT code, with a cutoff of 510 eV (around which the plane waves fade out), a 2×2 mesh of k-points shifted from Γ by 0.5 and 0.5 of a step, Gaussian smearing of 0.02 eV and a dipole correction. Structures were converged on r²SCAN+rVV10's own forces, to 0.03 eV/Å unless a doubt says otherwise, by our optimiser, in which a learned potential only chooses the next point. Each energy is then a single point with a search for lower electronic states, magnetic ones included. The values in HSE06-D3(BJ), rev-vdW-DF2 and RPBE are such single points on r²SCAN+rVV10's structures, and not those methods' own minima or saddles. RPBE has no dispersion term, so can put a state that dispersion binds, as it does a large adsorbed molecule, far too high.", "search": "Each slab was relaxed by DFT from the built lattice, with no search for rebuilt forms, so a lower form may exist."}, "known_errors": ["This sort of step missed our check against measurements. Against 6 measured segregation enthalpies on Si(001) and Ge(001), r²SCAN+rVV10 was off by 0.29 eV on average (53% of their mean size), and too low in 4. On the same structures the error was 0.30 eV (53%) in HSE06-D3(BJ), 0.26 eV (47%) in rev-vdW-DF2, 0.28 eV (51%) in RPBE. Of 9 differences over 0.3 eV between those cases, r²SCAN+rVV10 had the right sign in 8, and was off by 0.39 eV (72%) on average. The references are all one laboratory's, from growth that may not have reached equilibrium, and no compound was checked.", "On our structures, mostly of non-metals, VASP's single points repeated 133 of r²SCAN+rVV10's barriers to 0.008 eV on average (1% of their mean size), and 159 reaction energies to 0.012 eV (1%). A finer k-mesh moved such values by under 0.01 eV on average (under 1%), and by 0.17 eV at most.", "Segregation energies can depend more on the k-mesh than that average, where the dopant gives a carrier. A dopant can also give its carrier to the surface's own states, and its energy then needn't have levelled off by the deep reference's layer.", "Energies are electronic ones, extrapolated to no smearing, with no zero-point, thermal or entropy terms and no spin–orbit coupling. They hold for this slab and coverage, and the slab's size wasn't varied for this case."], "doubts": ["Some of these results are doubtful; see the notes after them."], "values": [{"quantity": "segregation energy to the top atomic layer", "definition": "The neutral slab's energy with the Mg atom there, less that with it in the sixth atomic layer, so it's negative where the shallower site is favoured. There is one Mg atom to 132 Å² of the face, so neither state is the dilute bulk's. A state whose carrier was spread out was also relaxed from the structure and moments of one in which it's trapped.", "eV": {"r²SCAN+rVV10": -1.19, "HSE06-D3(BJ)": -1.58, "rev-vdW-DF2": -0.86, "RPBE": -0.84}, "agreement": "The slab's 3 methods with dispersion agree on the sign, and span 0.72 eV, or 61% of r²SCAN+rVV10's value. RPBE, without dispersion, has the same sign as r²SCAN+rVV10."}, {"quantity": "segregation energy to the second atomic layer", "definition": "As for the value before, at this site.", "eV": {"r²SCAN+rVV10": 0.03, "HSE06-D3(BJ)": -0.35, "rev-vdW-DF2": 0.19, "RPBE": 0.16}, "agreement": "The slab's 3 methods with dispersion disagree on the sign, and span 0.54 eV."}, {"quantity": "segregation energy to the third atomic layer", "definition": "As for the value before, at this site.", "eV": {"r²SCAN+rVV10": -0.38, "HSE06-D3(BJ)": -0.58, "rev-vdW-DF2": -0.31, "RPBE": -0.3}, "agreement": "The slab's 3 methods with dispersion agree on the sign, and span 0.27 eV, or 71% of r²SCAN+rVV10's value. RPBE, without dispersion, has the same sign as r²SCAN+rVV10."}, {"quantity": "segregation energy to the fourth atomic layer", "definition": "As for the value before, at this site.", "eV": {"r²SCAN+rVV10": -0.08, "HSE06-D3(BJ)": -0.42, "rev-vdW-DF2": 0.02, "RPBE": -0.02}, "agreement": "The slab's 3 methods with dispersion lie on both sides of zero, and span 0.44 eV."}], "states": {"about": "All of these are r²SCAN+rVV10's, unless a key names another method. An atom's number is its place in the cell, and a bonded neighbour is any atom within about 1.3 times the sum of the covalent radii, which at a saddle can be a mere contact. Atoms' moments are Hirshfeld's. A slab's gap and edges are those of the whole thin slab at its k-points, surface states and underside included, so they aren't the material's own. Those points omit Γ, so they can overstate even the slab's gap, and serve only to compare states. The dipole is the whole cell's, and is positive where its positive end is on top.", "each": [{"state": "Mg in the top atomic layer", "formula": "Ga₇₉MgN₈₀H₁₆", "forms_relaxed_by_dft": 1, "bonded_neighbours_Å": {"Mg2": "N23 1.99, N22 1.99, N6 2.02"}, "bader_charges_e": {"Mg2": 1.7}, "moments_muB": {"cell": 1.0, "N6": 0.78}, "gap_eV": {"r²SCAN+rVV10": 1.15, "HSE06-D3(BJ)": 2.1}, "band_edges_from_the_vacuum_eV": {"r²SCAN+rVV10": {"highest_filled": -5.66, "lowest_empty": -4.51}, "HSE06-D3(BJ)": {"highest_filled": -6.05, "lowest_empty": -3.95}}, "dipole_e_Å": 0.39, "positions_Å": "Mg2 4.77 2.45 19.45; N6 4.77 4.47 19.29; N22 3.11 1.90 18.48; N23 6.42 1.90 18.48"}, {"state": "Mg in the second atomic layer", "formula": "Ga₇₉MgN₈₀H₁₆", "forms_relaxed_by_dft": 1, "bonded_neighbours_Å": {"Mg18": "N13 1.96, N22 2.00, N14 2.02, N46 2.12"}, "bader_charges_e": {"Mg18": 1.7}, "moments_muB": {"cell": 1.0, "N14": 0.72}, "gap_eV": {"r²SCAN+rVV10": 0.4, "HSE06-D3(BJ)": 1.3}, "band_edges_from_the_vacuum_eV": {"r²SCAN+rVV10": {"highest_filled": -5.7, "lowest_empty": -5.29}, "HSE06-D3(BJ)": {"highest_filled": -6.08, "lowest_empty": -4.79}}, "dipole_e_Å": 0.18, "positions_Å": "N13 1.49 -0.69 19.57; N14 4.83 -0.73 19.34; Mg18 3.08 0.02 18.66; N22 3.17 2.01 18.51; N46 3.19 -0.67 16.66"}, {"state": "Mg in the third atomic layer", "formula": "Ga₇₉MgN₈₀H₁₆", "forms_relaxed_by_dft": 1, "bonded_neighbours_Å": {"Mg34": "N53 2.01, N54 2.01, N38 2.05, N22 2.14"}, "bader_charges_e": {"Mg34": 1.69}, "moments_muB": {"cell": 1.0, "N6": 0.25, "N5": 0.23, "N38": 0.14}, "gap_eV": {"r²SCAN+rVV10": 0.08, "HSE06-D3(BJ)": 0.57}, "band_edges_from_the_vacuum_eV": {"HSE06-D3(BJ)": {"highest_filled": -6.11, "lowest_empty": -5.54}}, "dipole_e_Å": 0.3, "positions_Å": "N22 3.18 1.88 18.68; Mg34 3.18 2.53 16.64; N38 3.18 4.58 16.67; N53 1.52 1.90 15.70; N54 4.84 1.90 15.70"}, {"state": "Mg in the fourth atomic layer", "formula": "Ga₇₉MgN₈₀H₁₆", "forms_relaxed_by_dft": 1, "bonded_neighbours_Å": {"Mg50": "N46 2.01, N54 2.03, N78 2.03, N47 2.09"}, "bader_charges_e": {"Mg50": 1.69}, "moments_muB": {"cell": 1.0, "N15": 0.49, "N47": 0.26}, "gap_eV": {"r²SCAN+rVV10": 0.27, "HSE06-D3(BJ)": 1.03}, "band_edges_from_the_vacuum_eV": {"r²SCAN+rVV10": {"highest_filled": -5.74, "lowest_empty": -5.47}, "HSE06-D3(BJ)": {"highest_filled": -6.08, "lowest_empty": -5.05}}, "dipole_e_Å": 0.35, "positions_Å": "N46 3.10 -0.67 16.74; N47 6.47 -0.69 16.77; Mg50 4.75 -0.03 15.78; N54 4.76 2.00 15.75; N78 4.78 -0.68 13.85"}, {"state": "Mg in the sixth atomic layer", "formula": "Ga₇₉MgN₈₀H₁₆", "forms_relaxed_by_dft": 2, "bonded_neighbours_Å": {"Mg82": "N77 2.03, N78 2.03, N86 2.03, N110 2.04"}, "bader_charges_e": {"Mg82": 1.69}, "moments_muB": {"cell": 1.0}, "gap_eV": {"r²SCAN+rVV10": 0.06, "HSE06-D3(BJ)": 0.17}, "band_edges_from_the_vacuum_eV": {"HSE06-D3(BJ)": {"highest_filled": -6.19, "lowest_empty": -6.02}}, "dipole_e_Å": 0.25, "positions_Å": "N77 1.51 -0.69 13.96; N78 4.84 -0.69 13.96; Mg82 3.18 -0.03 13.01; N86 3.18 2.00 12.98; N110 3.18 -0.69 11.08"}]}, "notes_on_the_results": {"doubts": ["In the deep reference the dopant's carrier is spread out, while with the dopant in some shallower sites it's trapped on one other atom. Those values include that trapping, which a hybrid tends to favour.", "In at least one state a carrier lies partly on the slab's held underside, so the energies may differ from a thick crystal's."]}, "run_times": ["r²SCAN+rVV10 relaxation in our DFT code, with the learned potential PET-MAD choosing the steps, 6 runs (176 atoms): 351 to 1,105 s each on 32 vCPUs (AMD EPYC, Intel Xeon).", "r²SCAN+rVV10 single point in our DFT code, with a search for lower electronic states, 6 runs (176 atoms): 189 to 383 s each on 32 vCPUs (AMD EPYC).", "rev-vdW-DF2 single point in our DFT code, with a search for lower electronic states, 5 runs (176 atoms): 172 to 259 s each on 32 vCPUs (AMD EPYC, Intel Xeon).", "RPBE single point in our DFT code, with a search for lower electronic states, 5 runs (176 atoms): 129 to 244 s each on 32 vCPUs (AMD EPYC, Intel Xeon).", "HSE06-D3(BJ) single point in our DFT code, with a search for lower electronic states, 4 runs (176 atoms): 38 to 142 s each on one H200.", "HSE06-D3(BJ) single point in our DFT code, with a search for lower electronic states (176 atoms): 41 s on one H100."]}